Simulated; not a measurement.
{"formula": "H6TeO6", "space_group": "P2_1/c", "property": "relaxed structure and formation energy", "method": {"name": "r²SCAN+rVV10", "program": "dft", "known_error": "On molecular and organic crystals with hydrogen in our tests, none with a Hubbard U, it put 14 formation energies 0.1 eV per atom below their measured enthalpies, and made volumes 5% too small, on average. Its competing phases and elements may have used any of our builds. Put on one zero, their energies agreed within 0.13 meV per atom in nine of ten, but about one magnetic run in fifty ended in another state."}, "notes": ["A learned potential took the relaxation's first steps, and DFT finished it. No distortion of lower symmetry was looked for, except any that an order of spins or orbitals brings, so the crystal may be unstable against one.", "The values with spin–orbit coupling rest on a further run, with no atom moved. All the others leave it out.", "The hull is built from a list of measured and predicted phases of these elements, in the same method. Most of those were relaxed by a learned potential and then loosely by DFT, which in a few left the potential's cell as it was.", "The formation energy leaves out zero-point energy, which matters with so much hydrogen.", "The cohesive energy is relative to free atoms, and not to free molecules.", "A label such as H1 counts that element's sites, in the structure's order.", "In a crystal of molecules, the gap in r²SCAN+rVV10 was typically 35 to 45% narrower than by G₀W₀ in our tests."], "values": {"formation_energy_eV_per_atom": -1.067, "energy_above_hull_meV_per_atom": 0, "cohesive_energy_eV_per_atom": 3.65, "band_gap_eV": 4.19, "gap_is_direct": true, "least_direct_gap_eV": 4.19, "density_g_per_cm3": 3.18, "volume_Å3_per_atom": 9.24, "magnetic_order": "none", "formation_energy_with_spin_orbit_eV_per_atom": -1.062, "band_gap_with_spin_orbit_eV": 4.19, "least_direct_gap_with_spin_orbit_eV": 4.19, "dimensions_of_bonding": 0, "is_polar": false, "nearest_neighbours_Å": {"H–O": 0.99, "Te–O": 1.92}, "neighbours": {"H1, H2, H3, H4, H5 and H6": "1 O at 0.99 to 1.00 Å, facing 1 O at 1.64 to 1.69 Å (O–H···O 168 to 177°)", "Te1 and Te2": "6 O at 1.92 Å [TeO₆ octahedron]", "O1, O2, O3, O4, O5 and O6": "1 H at 0.99 to 1.00 Å and 1 Te at 1.92 Å"}, "lowest_mixture_of_other_formulas": [{"formula": "H2TeO4", "space_group": "P2_1/c", "share_of_atoms": 0.538, "formation_energy_eV_per_atom": -1.052, "structure_is_from": "the Materials Project"}, {"formula": "H2O", "space_group": "R-3", "share_of_atoms": 0.462, "formation_energy_eV_per_atom": -1.067, "structure_is_from": "the Materials Project"}], "energy_above_that_mixture_meV_per_atom": -8}, "measured": ["Measured: density 3.068 g/cm³ (monoclinic, powder, Debye-Scherrer X-ray diffraction).", "Measured: density 3.05 g/cm³ (288 to 298 K).", "Measured: density 3.07 g/cm³.", "Measured: formation enthalpy -1298.7 kJ/mol (298 K).", "Measured: formation enthalpy -1287 kJ/mol (monoclinic).", "Measured: formation enthalpy -1299 kJ/mol (298 K)."], "structure": {"cell": {"a": 6.402, "b": 9.21, "c": 8.251, "beta": 99.17}, "sites": [["H", "4e", 0.0432, 0.0729, 0.2956], ["H", "4e", 0.2315, 0.7168, 0.5331], ["H", "4e", 0.2431, 0.2021, 0.4879], ["H", "4e", 0.2911, 0.6688, 0.8044], ["H", "4e", 0.3132, 0.5409, 0.2391], ["H", "4e", 0.355, 0.0931, 0.1235], ["Te", "2a", 0, 0, 0], ["Te", "2d", 0.5, 0, 0.5], ["O", "4e", 0.0779, 0.5556, 0.2936], ["O", "4e", 0.1603, 0.6578, 0.6095], ["O", "4e", 0.2312, 0.097, 0.4585], ["O", "4e", 0.2454, 0.1237, 0.0308], ["O", "4e", 0.3594, 0.6769, 0.9207], ["O", "4e", 0.4611, 0.5523, 0.218]], "relaxed_in": "r²SCAN+rVV10", "before_relaxation": {"source": "a calculated one from the Materials Project", "space_group": "P2_1/c", "cell": {"a": 6.414, "b": 9.25, "c": 8.246, "beta": 99.93}, "sites": [["H", "4e", 0.0426, 0.0697, 0.2971], ["H", "4e", 0.2336, 0.7169, 0.529], ["H", "4e", 0.2442, 0.2036, 0.4878], ["H", "4e", 0.2887, 0.667, 0.8011], ["H", "4e", 0.3112, 0.5374, 0.2385], ["H", "4e", 0.3547, 0.0941, 0.1295], ["Te", "2a", 0, 0, 0], ["Te", "2d", 0.5, 0, 0.5], ["O", "4e", 0.0787, 0.5468, 0.2922], ["O", "4e", 0.1653, 0.6569, 0.6059], ["O", "4e", 0.2342, 0.0995, 0.4542], ["O", "4e", 0.2406, 0.1266, 0.0391], ["O", "4e", 0.3553, 0.6743, 0.9192], ["O", "4e", 0.4587, 0.55, 0.2175]]}}, "notes_on_the_results": {"notes": ["The strongest bonds, judged by their lengths, form separate H₆TeO₆ groups, and the shortest contact between those is H–O at 1.64 Å. Between atoms other than H it is O–O at 2.63 Å.", "The formation energy is relative to H₂ molecules, trigonal Te and O₂ molecules.", "Learned potentials relaxed some other structures of this formula and put them higher, and DFT didn't calculate them, so one may still be lower. The nearest are in space groups P-1 and P1, and are estimated to lie about 45 and 50 meV per atom higher.", "The relaxed crystal is itself among the listed phases, one from the Materials Project, and the Materials Project or the COD lists a sample in its space group.", "No moments survive from a start with parallel spins.", "The band gap is direct, at Γ. The valence bands are as high at a point near k = (0.5, 0.25, 0), to within 0.01 eV. Here k is in the reciprocal axes of the conventional cell."]}, "run_times": {"relaxation_and_ground_state": ["The learned potential PET-MAD, first guess at the structure, which DFT may not use (52 atoms): 23 s on 4 vCPUs (AMD EPYC).", "r²SCAN+rVV10 single point, 2 runs (52 atoms): 7 s (16 k-points) and 8 s (24 k-points, spin-polarised) on 16 vCPUs (AMD EPYC).", "r²SCAN+rVV10 relaxation, 2 runs (52 atoms): 17 s (24 k-points, 9 steps) and 22 s (80 k-points, 2 steps) on 16 vCPUs.", "r²SCAN+rVV10 single point with band energies, 2 runs (52 atoms, 24 k-points): 6 s (bands at 16 k-points) and 36 s (bands at 71 k-points) on 16 vCPUs.", "r²SCAN+rVV10+SOC single point with band energies (52 atoms, 16 k-points, bands at 15 k-points): 18 s on 16 vCPUs (AMD EPYC).", "Together these used 32 vCPU-minutes."]}}